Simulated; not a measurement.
{"formula": "YSiO2N", "space_group": "C2/c", "property": "point defect", "of": {"defect": "O vacancy", "site": ["O", "8f", 0.1383, 0.1535, 0.1982]}, "method": {"name": "DD-RSH-CAM supercell at one k-point, with the atoms held where r²SCAN left them after a search in PBEsol, and corrected for its size", "program": "VASP 6.6.1, with our DFT code for the band gap and the permittivities, and pydefect 0.10.1 for the correction", "known_error": "Seven anion vacancies' levels were 0.2 eV from measured ones on average."}, "notes": ["A charge more negative than −2 would be unusual for this defect, and isn't counted.", "Each charge's spin was chosen at a k-point that splits degenerate levels, and in PBEsol unless another came close there, so a higher one may be the true one.", "The remaining notes are on the crystal's structure and ground state.", "The gap in r²SCAN is typically 20 to 30% too narrow, by our tests."], "caution": "Some of these results are doubtful; see the notes after them.", "values": {"host_band_gap_eV": 7.11, "stable_charges": null, "transition_levels": [{"charges": "+2/+1", "above_valence_band_eV": 3.55, "below_conduction_band_eV": 3.56}, {"charges": "+1/0", "above_valence_band_eV": 3.73, "below_conduction_band_eV": 3.38}, {"charges": "0/-2", "above_valence_band_eV": null, "below_conduction_band_eV": null}]}, "structure": {"cell": {"a": 7.03, "b": 12.197, "c": 18.19, "beta": 90.86}, "sites": [["Y", "4a", 0, 0, 0], ["Y", "4e", 0, 0.0084, 0.25], ["Y", "4e", 0, 0.3186, 0.25], ["Y", "4e", 0, 0.6551, 0.25], ["Y", "8f", 0.0196, 0.3344, 0.5006], ["Si", "8f", 0.0798, 0.1722, 0.6288], ["Si", "8f", 0.205, 0.2106, 0.1211], ["Si", "8f", 0.2161, 0.4562, 0.125], ["O", "8f", 0.1383, 0.1535, 0.1982], ["O", "8f", 0.1435, 0.1555, 0.042], ["O", "8f", 0.1641, 0.4841, 0.7028], ["O", "8f", 0.1663, 0.483, 0.5465], ["O", "8f", 0.1942, 0.1769, 0.708], ["O", "8f", 0.1966, 0.175, 0.5516], ["N", "8f", 0.0421, 0.0524, 0.8732], ["N", "8f", 0.0538, 0.2888, 0.8746], ["N", "8f", 0.0966, 0.3355, 0.123]], "relaxed_in": "r²SCAN", "starting_structure": "a measured one from the Crystallography Open Database"}, "ground_state": {"method": "r²SCAN", "program": "our DFT code", "energy_above_hull_meV_per_atom": 0, "magnetic_order": "none"}, "notes_on_the_results": {"notes": ["By its imaginary polar vibration the perfect crystal would distort at 0 K, and these numbers are for the undistorted form.", "Charges from +2 to −4 were calculated, in a supercell of 180 atoms whose images lie 12.2 Å apart. There, at one mean-value k-point, away from Γ, VASP relaxed 16 defect structures with PBEsol, and then, with r²SCAN, the best at each charge that the defect held. A relaxation stops, often at its first step in the second functional, once it is predicted to gain under 4 meV more in the first or 8 meV in the second, and that gain is counted. One that runs out of steps may have up to 50 meV left. The size correction (after Kumagai and Oba) uses a static permittivity taken as 11 to 32 by axis. In our DFT code's perturbation theory with r²SCAN a polar vibration is imaginary, at 31i cm⁻¹, so the crystal has no static permittivity of its own, and that vibration is taken as real and very soft. Of three sites it is on the one that is lowest at a charge of +2, by 0.16 and 0.68 eV in PBEsol. Its other charges were started only there, and on another site its levels may differ. Of the six sites that O has, only three were calculated.", "VASP then ran DD-RSH-CAM on seven of the defect's structures and on the perfect cell, with the atoms held. Those are the states that were stable in r²SCAN or might become so, and the hybrid hasn't tested any other charge. The valence-band top is the perfect cell's highest level, moved by r²SCAN's step from its k-point to the true top, and the gap of 7.1 eV is DD-RSH-CAM's by our DFT code. DD-RSH-CAM's share of exact exchange falls from 100% at short range to 28% at long range, which is the inverse of the crystal's electronic permittivity, and is half way between at 0.3 Å.", "The study in r²SCAN has these doubts. At a charge of −2, but for the move of the conduction-band bottom to HSE06's, electrons are bound hardly more deeply than in the perfect crystal, if at all, and may lie on the host. So that charge isn't counted. At a charge of −4, but for the move of the conduction-band bottom to HSE06's, electrons are bound hardly more deeply than in the perfect crystal, if at all, and may lie on the host. So that charge isn't counted. At a charge of +2, the Si that has lost its O may regain a fourth bond by sharing an anion from nearby. Two thirds of such vacancies relaxed to that form in our runs, but no starting structure had it, and this one may have missed it. Of eight that missed it and were repeated in a larger supercell, two reached it there, in zircon-type YVO₄ and ScVO₄, and their energies fell by 1.7 and 1.0 eV. So here the energy at +2 may be too high, and a level too low or missing. Whether a charge more negative than 0 is stable isn't known, since that turns on an energy that this method can't give. The hybrid ran only on its structures, so a level beside a charge of −2 and −4 isn't settled here either.", "As the Fermi level rises through the gap, the defect's charge seems to go from +2 to +1, then 0, then −2, then −4. (+2/+1) lies 3.55 eV above the valence-band top and 3.56 eV below the conduction-band bottom. (+1/0) lies 3.73 eV above the valence-band top and 3.38 eV below the conduction-band bottom. (0/−2) isn't settled, and came out 6.13 eV above the valence-band top and 0.98 eV below the conduction-band bottom. It takes more than one electron at once, but there the charge −1 lies 0.03 eV higher, so near that a negative U isn't shown. (−2/−4) isn't settled, and came out 6.35 eV above the valence-band top and 0.76 eV below the conduction-band bottom. It takes more than one electron at once, but there the charge −3 lies 0.02 eV higher, so near that a negative U isn't shown.", "Counting from the valence-band top, the study from r²SCAN's energies, in HSE06's gap of 5.8 eV, has (+2/+1) at 2.52 eV; (+1/0) at 2.81 eV; (0/−2) at 5.11 eV; (−2/−4) at 5.26 eV. That puts (+2/+1) 3.25 eV, (+1/0) 2.96 eV, (0/−2) 0.66 eV and (−2/−4) 0.51 eV below HSE06's conduction-band bottom. Not all of that study's levels are settled.", "At a charge of +2, its nearest Si (at first 1.64 Å away) moves about 0.3 Å outwards. At a charge of +1, with one unpaired electron and 38% of the atoms' spin on one Si, its nearest Si (at first 1.64 Å away) moves about 0.05 Å inwards. At a charge of 0, its nearest Si (at first 1.64 Å away) moves about 0.2 Å inwards. At a charge of −2, with two unpaired electrons and 62% of the atoms' spin on two Y, its nearest Si (at first 1.64 Å away) moves about 0.2 Å inwards. At a charge of −4, its nearest Si (at first 1.64 Å away) moves about 0.25 Å inwards.", "At a charge of +1, DD-RSH-CAM leaves a force of 0.8 eV/Å, net of any in the perfect cell, on an atom, so that state might gain up to some tenths of an eV by relaxing.", "At a charge of −4 the defect has more electrons than its kind usually holds. The extra electrons may be trapped on the host's atoms beside it, and no run shows whether they would be lower if trapped far away.", "The charge +1 is stable by only 0.09 eV, which is within this method's error, so it may not be stable at all. In our tests on nine oxides of Zn, Cd or main-group metals, DD-RSH-CAM's gap was always wider than the measured one, by 0.7 eV on average. So this gap may be too wide, and levels may lie nearer one edge or both than is given."]}, "run_times": {"this_property": ["Our DFT code, r²SCAN DFPT permittivity and Born charges with their ground state (60 atoms, 12 k-points, further k-points of its own for the field's response): 54 s on 16 vCPUs (Intel Xeon).", "Our DFT code, RPA@r²SCAN dielectric matrix at one q-point with its ground state (60 atoms, 3 k-points, 3,253 empty bands, 100 eV screening cutoff): 10 min on 16 vCPUs (Intel Xeon).", "Our DFT code, DD-RSH-CAM single point (60 atoms, 9 k-points): 9.6 min on 16 vCPUs (Intel Xeon).", "Our DFT code, DD-RSH-CAM's screened stand-in single point with band energies (60 atoms, 9 k-points, bands at 4 k-points): 17 min on 16 vCPUs (Intel Xeon).", "Our DFT code, r²SCAN single point (60 atoms, 12 k-points): 6 s on 16 vCPUs (AMD EPYC).", "Our DFT code, HSE06 single point with band energies (60 atoms, 9 k-points, bands at 4 k-points): 9.0 min on 16 vCPUs (AMD EPYC).", "Our DFT code, r²SCAN single point with band energies (60 atoms, 30 k-points, bands at 4 k-points): 13 s on 16 vCPUs (AMD EPYC).", "Our DFT code, r²SCAN DFPT Γ-point phonons, permittivity and Born charges with their ground state (60 atoms, 12 k-points, further k-points of its own for the field's response): 3.6 min on 16 vCPUs (AMD EPYC).", "pydefect, finite-size charge corrections, 27 runs: 2 to 4 s each on 4 vCPUs, summing to 83 s.", "Its runs, timed or not, include those on the perfect crystal, and the semilocal search for the defect's structures."]}}